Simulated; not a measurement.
{"step": "Si2H6* + Cl* → SiH3SiH2* + HCl*", "covered_by": "Cl*, 4 in the cell, or 4.0 a nm²", "face": "Rh(111)", "about": "Part of a network of reactions for the thermal atomic layer deposition of Rh on itself. The slab was cut from the crystal at rev-vdW-DF2's lattice (a = 3.811 Å), and is 6.6 Å thick, with its lowest 50% of atoms held. In rev-vdW-DF2's tests of this slab with Cl, CO and an adatom, a finer k-mesh than the energies' moved an energy of adsorption by up to 0.01 eV (0.6%), a wider cell (where the site was the same) by 0.04 eV (2.1%), and more held layers by 0.06 eV (3.0%), where the percentages are of those energies' mean size. The clean slab has no moment in rev-vdW-DF2, but r²SCAN+rVV10 has a magnetic state that is 3 meV an atom lower, which isn't used.", "method": "Plane-wave PAW DFT in our DFT code. rev-vdW-DF2 made the structures and vibrations, from starts that learned potentials proposed, and r²SCAN+rVV10, optB88-vdW and RPBE are single points on those structures. optB88-vdW is close kin to rev-vdW-DF2, so their agreement shows little. RPBE has no dispersion, so it binds large fragments too weakly, to the slab and to each other. A star marks what is adsorbed. Energies are electronic, with no zero-point energy unless they say so. PET-MAD ran with D3 dispersion. The slab is Rh64, with its lowest 32 atoms held, in a cell of 1.01 nm² by 25 Å, with a dipole correction. Its k-mesh is 2×2 shifted for structures and 3×3 shifted for energies, which are extrapolated from a Gaussian smearing of 0.2 eV. Each energy had a search for lower electronic states. rev-vdW-DF2's also tested for a magnet, and the other methods have spin only where it found one. In a bond or a structure the slab's atoms are marked (s) and the layer's (l), and z is from the slab's highest atom under the layer alone. Atoms count as bonded within 1.22 times the sum of their covalent radii plus 0.1 Å, and hollows of different stacking aren't told apart. Wavenumbers are with the slab held still, so by the reduced mass the stretch of a bond to one of its atoms is too low, by up to about half where that atom is much the lighter. The layer is held still too, so the stretch of a heavy atom's bond to one of its light atoms can be several times too low. The layer's copies are spectators, and whatever the equation names is added to them. Every structure has that same count, which stay whole on the slab but are arranged anew, and its energy is taken against the layer alone, as its own search arranged it, which needn't be the lowest way. What is added can squeeze the spectators into the rest of a small cell, which can cost more than on a wide face at this coverage. Only a metal atom that is added, bare or in a complex, may bond to spectators, and not if one of its ligands is their like. Any other bond to one counts as another species, and so as another step. Whether such a layer would form, or last at a process's temperature, isn't tested here. Each reactant and product is at its lowest found, in a cell of its own with the whole layer. But Si2H6* was sought by landing the free molecule, so a lower form may lie behind a barrier. A path may pass through such a form, and the values still count from the given one.", "the_layer_alone_in_rev-vdW-DF2": {"copies_by_their_bonds": {"Cl to 3 Rh": 4}}, "search": "The learned potential PET-MAD began 36 scans and 80 guesses with the bonds half made, and refined the lowest. DFT tried 2 of its lowest paths, and a lower one may exist. Moves between sites, of the spectators too, are taken to be faster than the step.", "known_errors": ["Against 15 barriers of small molecules on Ru, Rh, Ir and NiAl, derived from measurements (three are those of functionals that match molecular beams, one of them RPBE), the mean absolute error was 0.41 eV (46% of the mean size) in rev-vdW-DF2, 0.50 (55%) in r²SCAN+rVV10, 0.35 (39%) in optB88-vdW and 0.16 (18%) in RPBE. On average rev-vdW-DF2 put the 7 from the gas 0.56 eV (77%) too low, the 5 splittings on the surface 0.29 eV (31%) too low and the 3 recombinations 0.28 eV (22%) too high. In rev-vdW-DF2, 29 differences between them of over 0.2 eV (0.87 on average) were 58% off, and 86% had the right sign. So rev-vdW-DF2 missed our pass mark (0.2 eV and 25%, with differences under 50% off and 85% right in sign). RPBE met it. Trends between faces are barely tested. No measured case had a halogen, a precursor or a large ligand, or was on Mo or a silicide.", "That check is of clean faces. Among spectators only two values were checked, water's binding among O on Ru and CO's barrier to burning among O on Rh (with 0.44 of a layer, against the measured 0.5), and the mean absolute error was 0.18 eV (20% of the mean size) in rev-vdW-DF2, 0.33 (37%) in r²SCAN+rVV10, 0.18 (21%) in optB88-vdW and 0.27 (30%) in RPBE. These are too few for a pass.", "A lower arrangement may exist. A fragment that is no step's reactant has seldom had such a start.", "Of 161 random states and tops on covered faces, a search twice as long from another seed found one lower by over 0.1 eV for 29 (18%), by 1.12 eV at most, and only a higher one for 25. It found one for 1 of the 2 that had none.", "In 14 random cases with no spin in the narrower cells, VASP's r²SCAN+rVV10 gave the saddles' heights over their two ends within 0.008 eV of this program's on average (1.0% of their mean size), and 0.04 eV at worst."], "outcome": "On the lowest proposed path DFT couldn't converge this step's saddle, so the barrier is only an estimate, which may be too high or too low. The top is no stationary point: DFT relaxed it with its reacting coordinates held where PET-MAD's path was highest, and with springs on any other bond within the adsorbate that was about to part. ", "reaction_energy_eV": {"covered": {"rev-vdW-DF2": -2.22, "r²SCAN+rVV10": -2.64, "optB88-vdW": -1.82, "RPBE": -1.75, "range": "0.89 eV, 42% of their mean size (0.82 eV without RPBE)", "signs": "agree"}}, "in_rev-vdW-DF2": {"apart": {"Si2H6*": "H to 1 Rh", "Cl*": "Cl to 3 Rh", "HCl*": "Cl to 1 Rh", "SiH3SiH2*": "Si to 3 Rh (×2); H to 1 Rh (×3)"}, "at_the_top": {"bonds_to_the_slab_Å": {"H7–Rh(s)": [1.8], "Cl9–Rh(s)": [2.41, 2.44, 2.54]}, "own_bonds_Å": {"Si1–H2": 1.49, "Si1–H3": 1.5, "Si1–H4": 1.49, "Si1–Si5": 2.37, "Si5–H6": 1.49, "Si5–H7": 1.54, "Si5–H8": 1.49}, "bader_charge_e": -0.29, "bader_charges_e": {"Si1": 2.05, "H2": -0.64, "H3": -0.64, "H4": -0.64, "Si5": 1.79, "H6": -0.63, "H7": -0.56, "H8": -0.63, "Cl9": -0.4}, "work_function_eV": {"the_layer_alone": 5.21, "with_it": 4.97}, "wavenumbers_cm-1": "27 40 63 90 93 122 150 162 225 246 316 408 422 529 580 726 780 838 904 908 910 1952 2107 2145 2151 2156 2170", "to_the_nearest_spectators_Å": ["H6–Cl(l) 3.40", "Si5–Cl(l) 3.44", "Cl9–Cl(l) 3.53"], "structure_Å": "Si1 0.00 0.00 3.95; H2 0.88 0.88 4.77; H3 0.75 -0.45 2.73; H4 -0.40 -1.19 4.75; Si5 -1.94 1.20 3.32; H6 -3.22 0.50 3.61; H7 -1.89 1.47 1.80; H8 -1.98 2.58 3.90; Cl9 0.73 2.78 1.86; Rh(s) -2.08 1.27 0.02; Rh(s) 0.63 1.23 -0.02; Rh(s) -0.74 3.59 -0.04; Rh(s) 2.00 3.60 -0.01; Cl(l) -6.14 0.55 1.86; Cl(l) -2.11 -1.90 1.85; Cl(l) -0.74 5.98 2.00"}}, "notes": ["Past the top further bonds part, to give SiH2* + HCl* + SiH* + 2 H*, so the path doesn't end at the equation's products.", "Where a top lies below the reactants or the products, the barrier is only the rise to the higher of those."], "doubts": ["Some of these results are doubtful; see the notes after them."], "notes_on_the_results": {"doubts": ["On PET-MAD 53 of 56 starts of Si2H6* broke up, so it may split where it reaches the slab, as most of those starts put it in a ready hole in the layer. Its state is only the lowest that stayed whole.", "In rev-vdW-DF2 1 of 5 starts of HCl* didn't stay as they were. The lowest of those became Cl* + H*, 0.71 eV below the given state, which may be short-lived.", "In rev-vdW-DF2 2 of 3 starts of SiH3SiH2* didn't stay as they were. The lowest of those became SiH2* + SiH* + 2 H*, 0.85 eV below the given state, which may be short-lived."]}, "run_times": ["a search for a fragment's layers with the learned potential PET-MAD (80 atoms): 1,320 s on 16 vCPUs (AMD EPYC).", "anneals by molecular dynamics, and relaxations with a learned potential, and not DFT (68 atoms): 90 s on one shared H100.", "relaxations with a learned potential, and not DFT (68 atoms): 1 s on one shared H100.", "rev-vdW-DF2 relaxation of a slab in our DFT code, 4 runs (68 atoms): 31 to 46 s each on 16 vCPUs (AMD EPYC).", "rev-vdW-DF2 single point on a slab in our DFT code, with a search for lower electronic states, 4 runs (68 to 77 atoms): 43 to 934 s each on 16 vCPUs (AMD EPYC, Intel Xeon).", "a search for a fragment's poses with the learned potential PET-MAD (72 atoms): 198 s on 16 vCPUs (AMD EPYC).", "a search for a fragment's poses among spectators with the learned potential PET-MAD (76 atoms): 465 s on 16 vCPUs (AMD EPYC).", "a search for a step's saddles with the learned potential PET-MAD (77 atoms): 5,438 s on 16 vCPUs (Intel Xeon).", "rev-vdW-DF2 search for a saddle and its ends in our DFT code, with the learned potential PET-MAD choosing the steps (77 atoms): 3,617 s on 16 vCPUs (AMD EPYC).", "r²SCAN+rVV10 single point on a slab in our DFT code, with a search for lower electronic states, 2 runs (68 to 77 atoms): 452 to 686 s each on 16 vCPUs (Intel Xeon).", "optB88-vdW single point on a slab in our DFT code, with a search for lower electronic states, 2 runs (68 to 77 atoms): 76 to 239 s each on 16 vCPUs (Intel Xeon).", "RPBE single point on a slab in our DFT code, with a search for lower electronic states, 2 runs (68 to 77 atoms): 57 to 114 s each on 16 vCPUs (Intel Xeon).", "rev-vdW-DF2 force constants of an adsorbate by finite differences in our DFT code, 2 runs (77 atoms): 496 to 574 s each on 16 vCPUs (Intel Xeon)."]}